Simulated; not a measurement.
{"formula": "RbHPO3F", "space_group": "P2_1/c", "property": "band gap", "method": {"name": "HSE06, without phonons or spin–orbit coupling, but for the values that name the coupling", "program": "dft"}, "caution": "The crystal's structure or ground state is in some doubt; see the notes after the results.", "structure": {"cell": {"a": 7.426, "b": 15.616, "c": 9.082, "beta": 126.22}, "sites": [["Rb", "4e", 0.0197, 0.0494, 0.2752], ["Rb", "4e", 0.316, 0.2038, 0.7534], ["H", "4e", 0.2111, 0.5947, 0.6072], ["H", "4e", 0.3464, 0.6191, 0.028], ["P", "4e", 0.1346, 0.7008, 0.7211], ["P", "4e", 0.4937, 0.0339, 0.2324], ["O", "4e", 0.0397, 0.2317, 0.3672], ["O", "4e", 0.1274, 0.6358, 0.8395], ["O", "4e", 0.1653, 0.6581, 0.5809], ["O", "4e", 0.2622, 0.5023, 0.6208], ["O", "4e", 0.3098, 0.0238, 0.6639], ["O", "4e", 0.5016, 0.1094, 0.3505], ["F", "4e", 0.3702, 0.7527, 0.3531], ["F", "4e", 0.4867, 0.5837, 0.4105]], "relaxed_in": "r²SCAN", "starting_structure": "a measured one from the Crystallography Open Database"}, "values": {"band_gap_eV": 7.15, "gap_type": "direct", "valence_top_at": "Γ", "conduction_bottom_at": "Γ", "least_direct_gap_eV": 7.15, "band_gap_with_spin_orbit_eV": 7.15}, "ground_state": {"method": "r²SCAN", "program": "dft", "energy_above_hull_meV_per_atom": 0, "band_gap_eV": 6.02, "magnetic_order": "none"}, "notes_on_the_results": {"notes": ["Spin–orbit coupling doesn't change the gap in r²SCAN on this structure, and so is taken not to change HSE06's.", "The remaining notes are on the crystal's structure and ground state.", "Learned potentials relaxed some other structures of this formula and put them higher, and DFT didn't calculate them, so one may still be lower."], "on_the_method": {"known_error": "In our tests on 19 crystals other than halides to which it gave over 6 eV, HSE06 missed the measured gap, mostly an edge of absorption, by 0.65 eV on average, and was usually too narrow."}}, "run_times": {"this_property": ["HSE06 single point with band energies (56 atoms, 6 k-points, bands at 6 k-points): 30 s on 32 vCPUs (AMD EPYC).", "r²SCAN+SOC single point with band energies (56 atoms, 12 k-points, with a search for the band edges over many further k-points): 47 s on 16 vCPUs (AMD EPYC).", "Together these used 29 vCPU-minutes.", "Of these, the runs added for a study of the band edges with spin–orbit coupling (methods run: r²SCAN+SOC) used 13 vCPU-minutes.", "A calculation may also rest on runs that weren't added for it."]}}